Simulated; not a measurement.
{"formula": "Na4Ce2Cl9", "space_group": "P-3c1", "property": "relaxed structure and formation energy", "method": {"name": "r²SCAN+U (U = 1 eV on Ce)", "program": "dft", "known_error": "On oxides and halides of Ce and uranium in our tests, it missed measured formation enthalpies by 0.04 eV per atom on average."}, "notes": ["A learned potential took the relaxation's first steps, and DFT finished it. No distortion of lower symmetry was looked for, except any that an order of spins or orbitals brings, so the crystal may be unstable against one.", "The hull is built from a list of measured and predicted phases of these elements, in the same method. Most of those were relaxed by a learned potential and then loosely by DFT, which in a few left the potential's cell as it was.", "The energies of the metals with a U, and of O₂, F₂ and Cl₂, each have a shift that is fitted to measured formation enthalpies.", "A label such as Na1 counts that element's sites, in the structure's order.", "The formation energy is relative to bcc Na, Ce's fitted energy and Cl₂'s fitted energy.", "Our list of phases has no other structure of this formula, so none was compared.", "The electrons with a U may settle in several states, and this is the lowest that a search found in this cell. The moment on Ce is the spin alone, without the orbital moment, which opposes the spin and is usually larger.", "In our tests on UO₂, CeO₂ and CeF₃, the gap in r²SCAN+U was about 1 to 3 eV too narrow (against the measured gaps in Chen and Kaltsoyannis, J. Phys. Chem. C 126, 11426, 2022; Lukens et al., Chemical Science, 2023; and Itoh et al., Journal of Luminescence, 2009).", "r²SCAN+U can choose the wrong magnetic order, or give one to a crystal that really has none."], "caution": "Some of these results are doubtful; see the notes after them.", "structure": {"cell": {"a": 7.122, "c": 18.902}, "sites": [["Na", "4d", "1/3", "2/3", 0.0145], ["Na", "4d", "1/3", "2/3", 0.3212], ["Ce", "4c", 0, 0, 0.1506], ["Cl", "6f", 0.3104, 0, 0.25], ["Cl", "12g", 0.0256, 0.3626, 0.9163]], "relaxed_in": "r²SCAN+U (U = 1 eV on Ce)", "before_relaxation": {"source": "a calculated one from the Alexandria database", "space_group": "P-3c1", "cell": {"a": 7.188, "c": 19.301}, "sites": [["Na", "4d", "1/3", "2/3", 0.015], ["Na", "4d", "1/3", "2/3", 0.3223], ["Ce", "4c", 0, 0, 0.1536], ["Cl", "6f", 0.3084, 0, 0.25], ["Cl", "12g", 0.0273, 0.3564, 0.9154]]}}, "values": {"formation_energy_eV_per_atom": -2.307, "energy_above_hull_meV_per_atom": 51, "band_gap_eV": 0.52, "gap_is_direct": true, "least_direct_gap_eV": 0.52, "density_g_per_cm3": 2.76, "volume_Å3_per_atom": 27.68, "magnetic_order": "ferromagnetic", "kind_of_order_is_decided_in_this_method": false, "net_moment_μB_per_formula_unit": 3.0, "dimensions_of_bonding": 3, "is_polar": false, "nearest_neighbours_Å": {"Na–Cl": 2.78, "Ce–Cl": 2.8}, "neighbours": {"Na1": "6 Cl (3 at 2.78 and 3 at 2.86 Å) [NaCl₆ octahedron, angles 82 to 100°]", "Na2": "6 Cl (3 at 2.80 and 3 at 2.83 Å) [NaCl₆ octahedron, angles 84 to 99°]", "Ce": "6 Cl (3 at 2.80 and 3 at 2.90 Å) [CeCl₆ octahedron, angles 83 to 101°]", "Cl1": "2 Na at 2.80 Å and 2 Ce at 2.90 Å", "Cl2": "3 Na (1 at 2.78, 1 at 2.83 and 1 at 2.86 Å) and 1 Ce at 2.80 Å"}, "shortest_distances_of_other_pairs_Å": {"Na–Na": 3.65, "Ce–Ce": 3.76}, "lowest_mixture_of_other_formulas": [{"formula": "NaCe2Cl6", "space_group": "P-3", "share_of_atoms": 0.6, "formation_energy_eV_per_atom": -2.54, "structure_is_by_analogy": true}, {"formula": "NaCl", "space_group": "Fm-3m", "share_of_atoms": 0.4, "formation_energy_eV_per_atom": -2.086, "structure_is_from": "the Materials Project"}], "energy_above_that_mixture_meV_per_atom": 51}, "notes_on_the_results": {"notes": ["Through its 6 Cl, Na1 shares a face with 1 Na, edges with 3 Na, and corners with 3 Na (Na–Cl–Na 133°) and 6 Ce. Through its 6 Cl, Na2 shares a face with 1 Na, edges with 3 Ce, and corners with 6 Na (Na–Cl–Na 122 to 133°) and 3 Ce. Through its 6 Cl, Ce shares a face with 1 Ce, edges with 3 Na, and corners with 9 Na.", "The magnetic order is undecided, since the lowest states are too close to rank with confidence.", "Occupations of the f shells' natural orbitals, out of 1 for each spin, with U = 1 eV on Ce: Ce, majority 1.00, 0.30, 0.02 × 2, 0.01, 0.00 × 2 and minority 0.01 × 3, 0.00 × 4.", "The band gap is direct, at Γ. Both edges of the gap belong to the majority spin."]}, "run_times": {"relaxation_and_ground_state": ["The learned potential PET-MAD, first guess at the structure, which DFT may not use (30 atoms): 16 s on 4 vCPUs (Intel Xeon).", "r²SCAN+U single point, 15 runs (spin-polarised): from 56 s to 4.2 min (both of those: 30 atoms, 36 k-points, light settings) on 16 vCPUs, summing to 38 min.", "r²SCAN+U single point, 3 runs (30 atoms, light settings): from 84 s (9 k-points, spin-polarised) to 5.5 min (36 k-points) on 4 vCPUs (Intel Xeon), summing to 8.3 min.", "r²SCAN+U search for the lowest filling of the orbitals, 2 runs (30 atoms, 4 k-points, spin-polarised, light settings): 60 s to 2.7 min each on 4 vCPUs (Intel Xeon).", "r²SCAN+U relaxation (30 atoms, 36 k-points, spin-polarised, 6 steps): 3.8 min on 16 vCPUs (Intel Xeon).", "r²SCAN+U single point with band energies, 2 runs (30 atoms, 54 k-points, spin-polarised): 1.8 min (bands at 7 k-points) and 2.3 min (bands at 34 k-points) on 16 vCPUs (Intel Xeon).", "Together these used 13 vCPU-hours."]}}